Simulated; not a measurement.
{"formula": "Li2SnF6", "space_group": "P4_2/mnm", "property": "refractive index and optical absorption", "method": {"name": "r²SCAN by independent particles, moved to HSE06's gap, without excitons, local fields, phonons or spin–orbit coupling", "program": "dft", "known_error": "In our tests on 54 crystals with direct gaps over 1.2 eV, it missed the refractive index measured below the gap by 3% on average, while Abbe numbers were about a quarter too high, and absorption near the edge was often only half the measured."}, "notes": ["The onsets rest on HSE06's gap, which is too narrow in such halides, and leave out excitons, which lower a real edge and so take back part of that error. In our tests on five, that gap lay from 1.5 eV under the measured edge of absorption to 0.3 above it.", "The remaining notes are on the crystal's structure and ground state.", "The gap of a halide in r²SCAN is typically 25 to 35% too narrow, by our tests."], "values": {"refractive_index_at_long_wavelengths": 1.44, "electronic_permittivity": 2.07, "refractive_index_at_589_nm": 1.45, "refractive_index_at_589_nm_by_polarisation": {"across c": 1.44, "along c": 1.46}, "birefringence_at_long_wavelengths": 0.022, "birefringence_at_589_nm": 0.023, "abbe_number": 93, "onset_of_direct_absorption_at_1_per_μm_eV": 8.08, "onset_above_band_gap_eV": 0.36, "onset_of_direct_absorption_at_10_per_μm_eV": 8.43, "direct_absorption_at_589_nm_per_μm": 0, "efficiency_of_an_ideal_solar_cell_0.5_μm_thick_by_direct_absorption_percent": 0.0}, "structure": {"cell": {"a": 4.695, "c": 9.132}, "sites": [["Li", "4e", 0, 0, 0.3387], ["Sn", "2a", 0, 0, 0], ["F", "4f", 0.2982, 0.2982, 0], ["F", "8j", 0.3021, 0.3021, 0.3387]], "relaxed_in": "r²SCAN", "starting_structure": "a calculated one from the Materials Cloud three-dimensional crystals database, as copied in the data set Massive Atomic Diversity"}, "ground_state": {"method": "r²SCAN", "program": "dft", "energy_above_hull_meV_per_atom": 10, "magnetic_order": "none"}, "notes_on_the_results": {"notes": ["Every transition is moved up by 1.50 eV, which makes the least direct gap 7.72 eV, as in HSE06. That is also its band gap.", "The transition across r²SCAN's least direct gap, at Γ, is forbidden or nearly so: its Kane energy 2|p|²/m is under 0.01 eV. The first transition at that point whose mean Kane energy is 1 eV or more lies 0.36 eV higher.", "Direct absorption that is under 1 per μm, but can still matter in a thick piece, begins at the least direct gap of 7.72 eV.", "Some polarisation reaches 1 per μm at 8.07 eV, and at 8.39 eV all of them do, a spread of 0.32 eV. By axis, it is first reached at 8.07 eV across c and 8.39 eV along c.", "Up to 15 eV, the mean ε₂, smoothed, has 5 peaks, of which the lowest in energy and the most prominent are 1.4 at 9.5 eV, 1.4 at 11.8 eV, 1.9 at 13.4 eV and 1.8 at 14.3 eV.", "The remaining notes are on the crystal's structure and ground state.", "The crystal lies 10 meV per atom above another structure of this formula, one from the Materials Project in space group P-31m."]}, "run_times": {"this_property": ["HSE06 single point (18 atoms, 32 k-points): 10 s on 16 vCPUs (AMD EPYC).", "r²SCAN single point with independent-particle optics, 2 runs (18 atoms, 72 k-points): 14 s (1 k-point for the optics, 34 empty bands) and 2.1 min (51 empty bands) on 4 vCPUs (AMD EPYC).", "Together these used 12 vCPU-minutes."]}}